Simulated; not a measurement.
{"formula": "C18H20CdN6O8", "space_group": "P-1", "property": "band gap", "method": {"name": "HSE06, without phonons or spin–orbit coupling, but for the values that name the coupling", "program": "dft", "known_error": "In our tests on crystals of molecules or rare-gas atoms, HSE06's gap was 2 to 4.6 eV narrower than our G₀W₀'s and 3.8 narrower than one measured band gap, though 0.3 above one edge of absorption."}, "notes": ["HSE06's band edges were sought on its k-mesh, at points where the ground state's bands lie at or near their edges, and where its own levels pointed to a narrower gap. So a place that symmetry doesn't fix is usually taken from those bands, and is only rough.", "Coordinates of k are in the reciprocal axes of the conventional cell."], "values": {"band_gap_eV": 4.03, "gap_type": "indirect", "valence_top_at": "zone-boundary point k = (0.5, 0, 0)", "conduction_bottom_at": "near k = (0.35, 0.24, −0.4)", "least_direct_gap_eV": 4.07, "least_direct_gap_at": "near k = (0.39, 0.05, 0.19)", "band_gap_with_spin_orbit_eV": 4.03}, "structure": {"cell": {"a": 5.802, "b": 6.837, "c": 12.226, "alpha": 82.02, "beta": 88.47, "gamma": 77.01}, "sites": [["Cd", "1a", 0, 0, 0], ["C", "2i", 0.0063, 0.2233, 0.5306], ["C", "2i", 0.0338, 0.8525, 0.266], ["C", "2i", 0.0802, 0.3114, 0.3377], ["C", "2i", 0.1646, 0.2302, 0.4435], ["C", "2i", 0.162, 0.6149, 0.6813], ["C", "2i", 0.236, 0.7124, 0.4877], ["C", "2i", 0.2682, 0.5271, 0.793], ["C", "2i", 0.3164, 0.6303, 0.593], ["C", "2i", 0.3295, 0.0262, 0.7698], ["O", "2i", 0.1387, 0.5392, 0.8778], ["O", "2i", 0.2311, 0.1846, 0.0745], ["O", "2i", 0.3386, 0.7313, 0.0143], ["O", "2i", 0.4869, 0.4477, 0.7959], ["N", "2i", 0.0903, 0.1495, 0.6394], ["N", "2i", 0.1128, 0.0694, 0.8179], ["N", "2i", 0.3241, 0.073, 0.6618], ["H", "2i", 0.1138, 0.3035, 0.0947], ["H", "2i", 0.2045, 0.3199, 0.2703], ["H", "2i", 0.2219, 0.7924, 0.2602], ["H", "2i", 0.3562, 0.2342, 0.0319], ["H", "2i", 0.2861, 0.6342, 0.9734], ["H", "2i", 0.3513, 0.1696, 0.4586], ["H", "2i", 0.3613, 0.7296, 0.4218], ["H", "2i", 0.4007, 0.6558, 0.0885], ["H", "2i", 0.4916, 0.9596, 0.8155], ["H", "2i", 0.5034, 0.5788, 0.6094]], "relaxed_in": "r²SCAN+rVV10", "starting_structure": "a measured one from the Crystallography Open Database"}, "ground_state": {"method": "r²SCAN+rVV10", "program": "dft", "energy_above_hull_meV_per_atom": 181, "band_gap_eV": 3.28, "magnetic_order": "none"}, "notes_on_the_results": {"notes": ["Spin–orbit coupling doesn't change the gap in r²SCAN on this structure, and so is taken not to change HSE06's.", "The remaining notes are on the crystal's structure and ground state.", "Its volume ends 8% smaller than in the measured structure from which it began. The calculation leaves out thermal and zero-point expansion."]}, "run_times": {"this_property": ["HSE06 single point with band energies (53 atoms, 18 k-points, bands at 8 k-points): 26 s on 16 vCPUs (AMD EPYC).", "r²SCAN single point, 2 runs (53 atoms): 7 s (24 k-points) and 13 s (100 k-points) on 16 vCPUs (AMD EPYC).", "r²SCAN single point with band energies, 3 runs (53 atoms, 24 k-points): from 8 s (bands at 15 k-points) to 13 s (bands at 114 k-points) on 16 vCPUs (AMD EPYC), summing to 30 s.", "r²SCAN+SOC single point with band energies (53 atoms, 24 k-points, with a search for the band edges over many further k-points): 21 s on 16 vCPUs (Intel Xeon).", "Together these used 26 vCPU-minutes.", "Of these, the runs added for a study of the band edges with spin–orbit coupling (methods run: r²SCAN, r²SCAN+SOC) used 19 vCPU-minutes.", "A calculation may also rest on runs that weren't added for it."]}}